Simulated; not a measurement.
{"formula": "Ag2InGaSe4", "space_group": "I-4", "property": "infrared spectrum", "method": {"name": "r²SCAN+rVV10, from the harmonic vibrations at Γ and the Born charges, with the response to a field in r²SCAN", "program": "dft", "known_error": "In our tests of r²SCAN on 200 measured infrared and Raman lines of 41 crystals, half of the frequencies were within 1.6% and nine in ten within 7%, soft ones worst, but no intensity was compared with a measurement."}, "notes": ["By symmetry, the optical modes are 3A, seen in Raman spectra alone; and 6B + 6E, seen in both Raman and infrared spectra.", "The lines are at their harmonic, transverse frequencies. Stability away from Γ wasn't calculated. Only some are described one by one, mostly the strongest. Intensities are areas, averaged over directions and for a mole of the formula as it's written. A relative one has the largest as 100. Brackets give the direction of the field that is absorbed. Only the main shares of the kinetic energy are given. A line with no motion named may still stretch bonds.", "The remaining notes are on the crystal's structure and ground state.", "r²SCAN+rVV10 puts Cu's and Ag's filled d levels too high, so such a compound's gap is typically 0.6 to 1.1 eV too narrow, and can close."], "caution": "Some of these results are doubtful; see the notes after them.", "structure": {"cell": {"a": 6.051, "c": 11.37}, "sites": [["Ag", "2a", 0, 0, 0], ["Ag", "2c", 0, 0.5, 0.25], ["In", "2b", 0, 0, 0.5], ["Ga", "2d", 0, 0.5, 0.75], ["Se", "8g", 0.2316, 0.2642, 0.6312]], "relaxed_in": "r²SCAN+rVV10", "starting_structure": "a calculated one from the Materials Project"}, "values": {"infrared_active_lines": 12, "strongest_line_cm-1": null}, "ground_state": {"method": "r²SCAN+rVV10", "program": "dft", "energy_above_hull_meV_per_atom": 1, "magnetic_order": "none"}, "notes_on_the_results": {"notes": ["The response to a field didn't converge with the k-points. The DFT code puts the error of ε∞ at 0.69. So the spectrum's numbers are only as calculated, and none but the number of lines counts as a value.", "Of the other modes, the infrared spectrum allows those at 48, 53 and 70 cm⁻¹, and forbids those at 153, 171 and 200 cm⁻¹.", "The second strongest line, at 208 cm⁻¹, is 100% as strong as the strongest, so a small error could make them change places.", "The Born charges, as means over directions and each element's atoms, are 1.21 for Ag, 2.89 for In, 2.68 for Ga and −2.00 for Se.", "The lowest frequency is too near zero to tell whether the crystal would distort, since for such a vibration a real one under 20 cm⁻¹ can't be told from an imaginary one.", "The highest longitudinal wave lies at 256 cm⁻¹."]}, "run_times": {"this_property": ["r²SCAN+rVV10 finite-difference Γ-point phonons with their ground state (8 atoms, 200 k-points): 7.7 min on 16 vCPUs (AMD EPYC).", "r²SCAN DFPT permittivity and Born charges with their ground state (8 atoms, 200 k-points, 800-point k-mesh for the field's response in a reduced basis): 7.5 min on 16 vCPUs (Intel Xeon).", "r²SCAN DFPT permittivity and Born charges with their ground state (8 atoms, 800 k-points, 2,560-point k-mesh for the field's response in a reduced basis): 11 min on 32 vCPUs (AMD EPYC).", "Together these used 9.9 vCPU-hours."]}}